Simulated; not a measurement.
{"formula": "C11H15N3O3", "space_group": "P2_1", "property": "Bader charges", "method": {"name": "r²SCAN+rVV10, with Bader's analysis of the density", "program": "our DFT code", "known_error": "In our tests on over 100 crystals, our DFT code's and VASP's mean charges of an element differed by 0.01 e in the median, and by about 0.3 e at most, in perchlorates, where our DFT code's match a calculation with all the electrons."}, "notes": ["Sites are numbered by element in the order of the structure's list, and are given only where an element's atoms differ by 0.05 e or more.", "A Bader charge is not an oxidation state: in a salt it's usually smaller, and in an alloy it also counts how the atoms share the space.", "Our own script averages the atoms' charges, and gives any maximum of the density on a bond between two like atoms of a non-metal or metalloid to those atoms.", "The remaining notes are on the crystal's structure and ground state.", "In a crystal of molecules, the gap in r²SCAN+rVV10 was typically 35 to 45% narrower than by G₀W₀ in our tests."], "structure": {"cell": {"a": 7.731, "b": 7.178, "c": 10.262, "beta": 104.8}, "sites": [["C", "2a", 0.0056, -0.0066, 0.0122], ["C", "2a", 0.0258, 0.0634, 0.1427], ["C", "2a", 0.1133, 0.7462, 0.6921], ["C", "2a", 0.1218, 0.6423, 0.8211], ["C", "2a", 0.156, 0.5, 0.0817], ["C", "2a", 0.1897, 0.7608, 0.4784], ["C", "2a", 0.2358, 0.4667, 0.6056], ["C", "2a", 0.2853, 0.6457, 0.9148], ["C", "2a", 0.3086, 0.5733, 0.047], ["C", "2a", 0.377, 0.1606, 0.8969], ["C", "2a", 0.4889, 0.5153, 0.2749], ["H", "2a", 0.1207, 0.9353, 0.9855], ["H", "2a", 0.1192, 0.6866, 0.3873], ["H", "2a", 0.1632, 0.4498, 0.1823], ["H", "2a", 0.1346, 0.8995, 0.4803], ["H", "2a", 0.1852, 0.3903, 0.6796], ["H", "2a", 0.1866, 0.4002, 0.5076], ["H", "2a", 0.2556, 0.1173, 0.8236], ["H", "2a", 0.3313, 0.7734, 0.4798], ["H", "2a", 0.3822, 0.4635, 0.6352], ["H", "2a", 0.3661, 0.1177, 0.9965], ["H", "2a", 0.3975, 0.7071, 0.8854], ["H", "2a", 0.3899, 0.3123, 0.8952], ["H", "2a", 0.3715, 0.0291, 0.6704], ["H", "2a", 0.4075, 0.6035, 0.3226], ["H", "2a", 0.4479, 0.3704, 0.2815], ["O", "2a", 0.0684, 0.912, 0.6864], ["O", "2a", 0.2214, 0.1379, 0.3447], ["O", "2a", 0.324, 0.9857, 0.1973], ["N", "2a", 0.1715, 0.6582, 0.5959], ["N", "2a", 0.1989, 0.0613, 0.2333], ["N", "2a", 0.4708, 0.5711, 0.1357]], "relaxed_in": "r²SCAN+rVV10", "starting_structure": "a measured one from the Crystallography Open Database"}, "values": {"mean_charges_e": {"C": 0.33, "H": 0.07, "O": -0.77, "N": -0.76}, "charges_of_unlike_sites_e": {"C1": 0.0, "C2": 0.31, "C3": 1.56, "C4": -0.01, "C5": -0.02, "C6": 0.32, "C7": 0.31, "C8": -0.02, "C9": 0.52, "C10": 0.31, "C11": 0.33, "H1": 0.11, "H2": 0.06, "H3": 0.1, "H4": 0.09, "H5": 0.04, "H6": 0.08, "H7": 0.09, "H8": 0.03, "H9": 0.06, "H10": 0.06, "H11": 0.07, "H12": 0.04, "H13": 0.07, "H14": 0.04, "H15": 0.05, "O1": -1.23, "O2": -0.52, "O3": -0.54, "N1": -1.28, "N2": 0.26, "N3": -1.27}, "mean_basin_volumes_Å3": {"C": 9.1, "H": 6.1, "O": 16.6, "N": 10.0}}, "ground_state": {"method": "r²SCAN+rVV10", "program": "our DFT code", "energy_above_hull_meV_per_atom": 278, "magnetic_order": "none"}, "notes_on_the_results": {"notes": ["The remaining notes are on the crystal's structure and ground state.", "Its volume ends 6% smaller than in the measured structure from which it began. The calculation leaves out thermal and zero-point expansion."]}, "run_times": {"this_property": ["Our DFT code, r²SCAN+rVV10 single point with Bader charges (64 atoms, 72 k-points): 46 s on 16 vCPUs (AMD EPYC)."]}}